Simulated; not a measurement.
{"formula": "MgZr3Co4", "space_group": "R-3m", "property": "magnetic ground state among collinear orders", "method": {"name": "r²SCAN", "program": "dft", "known_error": "On metals of V to Ni other than oxides and halides in our tests, it told rightly whether a magnet has a net moment or is an antiferromagnet in 82 of 96, made strong magnets' net moments 14% too large on average, and gave moments to 13 of 22 that have no magnetic order. Its competing phases and elements may have used any of our builds. Put on one zero, their energies agreed within 0.13 meV per atom in nine of ten, but about one magnetic run in fifty ended in another state."}, "notes": ["The moments are spins alone, and a site's is that within a sphere whose radius is about 0.4 of its atom's shortest bond.", "A label such as Zr1 counts that element's sites, in the structure's order.", "The polarisation is averaged over about 0.1 eV.", "Moments that are too large can reverse the polarisation's sign, as they do in iron.", "r²SCAN puts the magnetic metals Cr, Fe and Co too low in energy beside many of their compounds, so one that has been made can seem unstable, most of all where that element is among its competing phases.", "In our tests r²SCAN made most magnetic metals' net moments too large, a few by over half. A weak moment can be several times too large, and even a large one may not be real."], "caution": "Some of these results are doubtful; see the notes after them.", "values": {"magnetic_order": "ferromagnetic", "kind_of_order_is_decided_in_this_method": true, "net_moment_μB_per_formula_unit": 2.35, "magnetisation_T": 0.22, "site_moments_μB": {"Mg": -0.07, "Zr1": -0.3, "Zr2": -0.29, "Co1": 1.28, "Co2": 1.1}, "spin_polarisation_at_fermi_level_percent": 49, "list_of_orders": [{"order": "parallel spins", "energy_meV_per_magnetic_atom": 0}, {"order": "spins opposed in 1/3 of the Co1–Co1 pairs at 3.09 Å, 1/3 of the Co1–Co2 pairs at 3.15 Å and 1/3 of the Co2–Co2 pairs at 3.24 Å", "energy_meV_per_magnetic_atom": 36}, {"order": "spins opposed in all of the Co1–Co1 pairs at 3.09 Å, none of the Co1–Co2 pairs at 3.15 Å and none of the Co2–Co2 pairs at 3.24 Å", "energy_meV_per_magnetic_atom": 43}]}, "structure": {"cell": {"a": 4.459, "c": 21.884}, "sites": [["Mg", "3a", 0, 0, 0], ["Zr", "3b", 0, 0, 0.5], ["Zr", "6c", 0, 0, 0.2555], ["Co", "6c", 0, 0, 0.1276], ["Co", "6c", 0, 0, 0.3783]], "relaxed_in": "r²SCAN", "starting_structure": "a guess, made by putting other elements into a known structure and scaling its cell"}, "ground_state": {"method": "r²SCAN", "program": "dft", "energy_above_hull_meV_per_atom": 12}, "notes_on_the_results": {"notes": ["By their coarse meshes of k-points, the list's energies can be several meV off.", "The opposed moments on Zr are too small to count in the order's name, and over 0.5 μB they would make it ferrimagnetic.", "This is the lowest state found from 18 collinear starts. The list's distances and energies, per Co, are from rougher runs with fewer k-points, on the structure relaxed from parallel spins. With the two compared states relaxed and with the full k-points, the best other state lies 32 meV per Co higher. The list leaves out further states, from +58 up."]}}